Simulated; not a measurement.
{"molecule": "Nb(O)Et3", "what": "The cross section and rate for the ionisation of triethyloxoniobium by electrons, with its polarisability, in the gas", "formula": "C6H15NbO", "ligands": {"Et": "ethyl"}, "about": "Each species is calculated as one molecule in vacuum, in its lowest form found. Molecules are chosen to fill series, and some have never been made.", "series": ["The ions of Nb(O)X3, in the gas"], "method": {"structure": "The lowest form found of the neutral, a singlet, from starts that the learned potential OrbMol-v2 proposed. It was relaxed in ωB97X-D3(BJ), in PySCF.", "cross_section": "The binary-encounter-Bethe (BEB) model of Kim and Rudd (Phys. Rev. A 50, 3954), a formula with no fitted constant, on the binding and kinetic energies of Hartree–Fock orbitals from PySCF 2.15.1. Those are in def2-TZVP. The level with the largest share (100%) of the orbital that ωB97X-D3(BJ)'s ion lacks is moved to ωB97M-V's vertical ionisation energy, as is any that lies above that, and the others keep Hartree–Fock's energies, which are often too deep. The rates depend strongly on those levels, so they're rougher than the peak. It's the total over all the ions that a collision gives, but leaves out excitation followed by autoionisation. Orbitals of like energies are listed together. Atoms beyond Ne have that basis uncontracted, and SBKJC core potentials, after Huo and Kim (Chem. Phys. Lett. 319, 576). Ionisation from those cores is left out.", "on_G₀W₀'s_levels": "The same sum, on ωB97X-D3(BJ)'s orbitals in that basis, with their binding energies from PySCF's G₀W₀ (density-fitted, by analytic continuation), and with no level moved. Each estimates a band of the photoelectron spectrum, without spin–orbit coupling, though beyond about 20 eV a real band often breaks up into satellites. Levels that DFT puts deeper than 40 eV only keep DFT's energies, and are marked so. A level's make-up is Löwdin's, in the free atoms' orbitals.", "dipole_and_polarisability": "ωB97M-V without its VV10 term, in PySCF, with all electrons in x2c-TZVPPall and diffuse functions. The polarisability is the electronic part alone, from the dipole in small static fields."}, "checks_against_measurements": ["On 1 measured peak cross section of a transition metal's compound, BEB on Hartree–Fock's levels is off by 0.30 Å² (2.0%), but that is too few to judge. BEB on G₀W₀'s levels is off by 9.7%.", "The rates, and the cross sections away from the peak, aren't checked.", "On 23 measured first photoelectron bands of transition metals' compounds (mostly closed shells), G₀W₀ is off by a mean of 0.25 eV (2.6%) and at most 0.7 eV, which passes the limit of 5% that was set beforehand. Their deeper levels aren't checked.", "On 16 measured polarisabilities (of hydrides, halides, three metallocenes and OsO4), ωB97M-V is off by a mean of 0.31 Å³ (3.6%), which passes the limit of 6% that was set beforehand, as do its trends. It had no case like this one, so this counts as unchecked."], "vertical_ionisation_energy_eV": {"ωB97M-V": 9.32, "PBE0-D3(BJ)": 8.98, "r²SCAN-D4": 8.7, "B2GP-PLYP-D3(BJ)": 9.15}, "Hartree–Fock_orbitals_[binding_eV,kinetic_eV,electrons]": [[10.6, 35.6, 6, "moved to the ionisation energy"], [13.0, 48.6, 4], [13.5, 40.4, 4], [13.7, 28.9, 2], [14.0, 35.2, 4], [14.3, 33.6, 4], [15.8, 26.4, 4], [16.0, 25.4, 2], [16.5, 24.0, 4], [16.8, 23.1, 2], [22.6, 33.6, 6], [27.6, 34.6, 6], [31.9, 81.9, 2], [46.9, 45.5, 4], [48.3, 45.3, 2], [76.6, 31.0, 2], [305.3, 435.9, 12], [558.8, 794.6, 2]], "BEB_cross_section_Å²": {"10 eV": 0.294, "12 eV": 1.2, "15 eV": 3.06, "20 eV": 7.98, "30 eV": 15.2, "50 eV": 21.3, "70 eV": 22.7, "100 eV": 22.2, "200 eV": 17.7, "500 eV": 10.4, "1000 eV": 6.33}, "its_peak": {"eV": 76, "Å²": 22.7}, "BEB_rate_coefficient_for_Maxwellian_electrons_m³_per_s": {"kT = 2 eV": {"value": 6.1e-16, "with_the_methods'_highest_and_lowest_ionisation_energies": [6.1e-16, 8.8e-16]}, "kT = 3 eV": {"value": 4.6e-15, "with_the_methods'_highest_and_lowest_ionisation_energies": [4.6e-15, 5.8e-15]}, "kT = 5 eV": {"value": 2.9e-14, "with_the_methods'_highest_and_lowest_ionisation_energies": [2.9e-14, 3.3e-14]}, "kT = 10 eV": {"value": 1.5e-13, "with_the_methods'_highest_and_lowest_ionisation_energies": [1.5e-13, 1.6e-13]}}, "on_G₀W₀'s_levels": {"G₀W₀_levels_[binding_eV,kinetic_eV,electrons,make-up]": [[9.5, 36.8, 6, "59% C 2p"], [11.7, 50.0, 4, "55% O 2p"], [11.8, 57.5, 2, "58% O 2p"], [12.5, 33.7, 2, "45% C 2p, 39% H 1s"], [12.8, 29.5, 2, "48% C 2p, 42% H 1s"], [12.9, 32.8, 4, "56% C 2p, 28% H 1s"], [13.2, 33.0, 4, "68% C 2p, 20% H 1s"], [14.6, 27.1, 4, "64% C 2p, 27% H 1s"], [14.8, 25.9, 2, "65% C 2p, 28% H 1s"], [15.3, 24.4, 4, "64% C 2p, 30% H 1s"], [15.6, 23.4, 2, "63% C 2p, 30% H 1s"], [20.0, 34.4, 6, "38% C 2s, 36% H 1s"], [23.9, 35.5, 6, "60% C 2s, 30% H 1s"], [26.3, 83.8, 2, "79% O 2s"], [41.7, 45.3, 4, "97% Nb 4p", "DFT's"], [42.7, 45.0, 2, "90% Nb 4p", "DFT's"], [67.0, 31.0, 2, "94% Nb 4s", "DFT's"], [279.4, 435.5, 12, "99% C 1s", "DFT's"], [522.5, 793.8, 2, "100% O 1s", "DFT's"]], "BEB_cross_section_Å²": {"10 eV": 0.181, "12 eV": 1.07, "15 eV": 3.78, "20 eV": 9.58, "30 eV": 17.7, "50 eV": 24.1, "70 eV": 25.4, "100 eV": 24.7, "200 eV": 19.5, "500 eV": 11.4, "1000 eV": 6.92}, "its_peak": {"eV": 73, "Å²": 25.4}, "BEB_rate_coefficient_for_Maxwellian_electrons_m³_per_s": {"kT = 2 eV": 6.5e-16, "kT = 3 eV": 5.3e-15, "kT = 5 eV": 3.4e-14, "kT = 10 eV": 1.8e-13}, "agreement": "Its first level, at 9.49 eV, is 2% above ωB97M-V's vertical ionisation energy. Its peak is 12% above that on Hartree–Fock's levels, and its rate at kT = 3 eV is 14% above theirs."}, "in_ωB97M-V": {"dipole_moment_D": 3.09, "mean_polarisability_Å³": 18.4}, "atoms_in_ωB97X-D3(BJ)_Å": "Nb 0.000 0.000 0.000; O 1.655 0.100 0.322; C -0.509 -1.026 2.828; C -0.783 -1.453 1.380; H 0.570 -1.055 3.048; H -1.019 -1.675 3.561; H -0.852 0.005 3.027; H -1.873 -1.527 1.188; H -0.355 -2.450 1.173; C -1.729 -0.500 -2.410; C -0.246 -0.644 -2.035; H -2.393 -1.010 -1.688; H -1.958 -0.932 -3.399; H -2.041 0.558 -2.445; H 0.072 -1.705 -2.070; H 0.410 -0.101 -2.736; C -2.347 1.775 0.707; C -0.879 1.942 0.283; H -2.908 1.116 0.021; H -2.432 1.337 1.716; H -2.890 2.735 0.730; H -0.322 2.586 0.982; H -0.814 2.431 -0.712", "run_times": ["ωB97X-D3(BJ) relaxations of a neutral species, with its vibrations, and its single points in four functionals and with spin–orbit coupling, and its ions at that structure, its Hartree–Fock orbitals and its dipole in small fields, in PySCF (23 atoms): 1,849 s on 8 vCPUs (AMD EPYC).", "ωB97X-D3(BJ) single points of a neutral and its cation, with the neutral's Hartree–Fock orbitals and G0W0 levels, in PySCF (23 atoms): 202 s on 8 vCPUs (AMD EPYC)."]}